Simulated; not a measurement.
{"formula": "Y2CuGe4", "space_group": "Amm2", "property": "electric field gradients and quadrupole couplings", "method": {"name": "r²SCAN", "program": "dft", "known_error": "In our tests on 74 crystals, 83 quadrupole couplings of various elements lay typically 10% from the measured ones, and within 25% four times in five, though small ones can be far off."}, "notes": ["The gradients are for atoms at rest. Vzz is the tensor's principal value of largest size. A coupling is the size of eQVzz/h, for the isotope's tabulated quadrupole moment Q (Stone, IAEA, INDC(NDS)-0833, 2021). A site's number counts its element's sites in the structure's order."], "caution": "Some of these results are doubtful; see the notes after them.", "values": {"sites": {"Y1": {"Vzz_1e21_V_per_m2": -2.78, "asymmetry": 0.19}, "Y2": {"Vzz_1e21_V_per_m2": -2.49, "asymmetry": 0.74}, "Cu": {"Vzz_1e21_V_per_m2": 0.39, "asymmetry": 0.06, "Vzz_axis": "along b", "isotope": "63Cu", "quadrupole_coupling_size_MHz": 2.05, "highest_NQR_line_MHz": 1.03}, "Ge1": {"Vzz_1e21_V_per_m2": -14.8, "asymmetry": 0.45, "isotope": "73Ge", "quadrupole_coupling_size_MHz": 70.2, "highest_NQR_line_MHz": 11.5}, "Ge2": {"Vzz_1e21_V_per_m2": -5.05, "asymmetry": 0.8, "isotope": "73Ge", "quadrupole_coupling_size_MHz": 23.9, "highest_NQR_line_MHz": 3.77}, "Ge3": {"Vzz_1e21_V_per_m2": -9.89, "asymmetry": 0.02, "isotope": "73Ge", "quadrupole_coupling_size_MHz": 46.9, "highest_NQR_line_MHz": 7.81}, "Ge4": {"Vzz_1e21_V_per_m2": -14.4, "asymmetry": 0.78, "isotope": "73Ge", "quadrupole_coupling_size_MHz": 68.3, "highest_NQR_line_MHz": 10.8}}}, "structure": {"cell": {"a": 3.977, "b": 4.067, "c": 16.971}, "sites": [["Y", "2a", 0, 0, 0], ["Y", "2b", 0.5, 0, 0.2111], ["Cu", "2a", 0, 0, 0.7835], ["Ge", "2a", 0, 0, 0.3644], ["Ge", "2a", 0, 0, 0.6459], ["Ge", "2b", 0.5, 0, 0.557], ["Ge", "2b", 0.5, 0, 0.8644]], "relaxed_in": "r²SCAN", "starting_structure": "a calculated one, made by putting other elements into a structure from the Materials Project or the Crystallography Open Database and relaxing it with the learned potential PET-OMat"}, "ground_state": {"method": "r²SCAN", "program": "dft", "energy_above_hull_meV_per_atom": 22, "magnetic_order": "none"}, "notes_on_the_results": {"notes": ["At Cu, a coarser mesh of k-points changes the gradient by 11%.", "By Löwdin's projections, Cu's d orbitals hold 9.67 electrons, and dxy + dx²−y² − (dxz + dyz)/2 − dz² is 0.00, with z along the axis of Vzz. These counts move charge from anions to cations, so they compare only between sites with like neighbours, and to about 0.03 electron. A positive imbalance makes Vzz more positive, but uneven p orbitals, which aren't counted, often outweigh it.", "At Y1, Y2, Ge1, Ge2, Ge3 and Ge4, a coarser mesh of k-points may change the gradient by up to a quarter, or by 0.04 × 10²¹ V/m² where it is small.", "Where the asymmetry is near 1, Vzz's sign and axis say little."]}, "run_times": {"this_property": ["r²SCAN single point with electric field gradients, 2 runs (7 atoms): 20 s (1,404 k-points) and 37 s (3,072 k-points) on 16 vCPUs (AMD EPYC).", "r²SCAN single point (7 atoms, 630 k-points): 45 s on 4 vCPUs (AMD EPYC).", "Together these used 18 vCPU-minutes."]}}